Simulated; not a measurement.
{"formula": "Fe2Se3", "space_group": "C2/m", "property": "plasma frequency and Fermi velocity", "method": {"name": "r²SCAN", "program": "The DFT code and BoltzTraP2 26.3.1", "known_error": "In our tests on 28 metals, its plasma frequencies missed the measured ones by 13% in the median and were mostly too high, most of all in the magnets Fe and FeSn, at 1.7 and 2.6 times the measured."}, "notes": ["BoltzTraP2 interpolated the bands from 845 irreducible k-points. The sums over the Fermi surface are at 300 K, without spin–orbit coupling. The plasma frequency is Drude's, unscreened. All electrons are taken to have one mean free path λ, which isn't calculated. Correlations that make electrons heavier are left out.", "These are the figures of the magnetic order that is given, and can change much with that order.", "The remaining notes are on the crystal's structure and ground state.", "Without a U, r²SCAN can turn an insulating sulfide or selenide with moments into a metal, as r²SCAN did GaV₄S₈ in our tests, though most such metals had no gap in HSE06 either.", "r²SCAN can give a metal moments that are too large, or that the real one lacks, and can choose the wrong order."], "caution": "Some of these results are doubtful; see the notes after them.", "structure": {"cell": {"a": 13.252, "b": 3.621, "c": 8.485, "beta": 104.14}, "sites": [["Fe", "4i", 0.144, 0, 0.3184], ["Fe", "4i", 0.3403, 0, 0.1646], ["Se", "4i", 0.1383, 0, 0.0286], ["Se", "4i", 0.2058, 0, 0.6395], ["Se", "4i", 0.4809, 0, 0.681]], "relaxed_in": "r²SCAN", "starting_structure": "a calculated one from the Open Quantum Materials Database"}, "values": {"plasma_frequency_eV": 0.96, "rms_fermi_velocity_1e5_m_per_s": 1.97, "resistivity_times_mean_free_path_1e-16_ohm_m2": 116, "lowest_plasma_frequency_eV": 0.81, "highest_plasma_frequency_eV": 1.16, "resistivity_times_mean_free_path_along_best_axis_1e-16_ohm_m2": 79.1, "resistivity_times_mean_free_path_along_worst_axis_1e-16_ohm_m2": 158, "spin_polarisation_of_current_percent": 79}, "ground_state": {"method": "r²SCAN", "program": "dft", "energy_above_hull_meV_per_atom": 97, "magnetic_order": "ferrimagnetic"}, "notes_on_the_results": {"notes": ["The plasma frequency is 1.16 eV along b, 0.87 at 17° from [101] and 0.81 at 8° from [10−1], with a root mean square of 0.96.", "The resistivity times λ is 79.1 × 10⁻¹⁶ Ω m² along b, 144 at 9° from [101] and 158 at 17° from [10−1], with a harmonic mean of 116.", "The mean plasma frequency is 0.91 eV for the spin of the positive moments and 0.31 eV for the spin of the negative moments, which add in squares. In these sums the two spins have 0.15 and 0.03 states per eV and atom, with root-mean-square velocities of 2.04 and 1.58 × 10⁵ m/s. With one relaxation time, the current's spin polarisation is 79%, in favour of the spin of the positive moments.", "In this method it has few carriers, whose number rests on a slight overlap of the bands, so these figures are only rough.", "The remaining notes are on the crystal's structure and ground state.", "Its opposed Fe moments are equal, as in an antiferromagnet, and it counts as ferrimagnetic only because no symmetry relates their sites."]}, "run_times": {"this_property": ["r²SCAN single point with band energies, 6 runs (10 atoms, 540 k-points, spin-polarised): from 31 s (bands at 124 k-points) to 49 s (bands at 422 k-points) on 16 vCPUs (AMD EPYC), summing to 3.9 min.", "BoltzTraP2, band interpolation and Boltzmann transport, 3 runs (10 atoms, 14 bands): from 6 s (124 irreducible k-points) to 10 s (845 irreducible k-points) on 4 vCPUs (AMD EPYC), summing to 23 s.", "Together these used 63 vCPU-minutes."]}}